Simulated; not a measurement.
{"formula": "GeO", "space_group": "Pca2_1", "property": "lattice thermal conductivity", "of": {"temperature_K": 600}, "method": {"name": "the phonons' Boltzmann equation with three-phonon, four-phonon and isotope scattering, and wave-like tunnelling between branches, on forces from r²SCAN+rVV10", "program": "The DFT code, phono3py 4.13 and FourPhonon 1.3, with our own scripts for the force constants", "known_error": "In our test of r²SCAN+rVV10 near 300 K on 14 crystals of layers or chains, and none of molecules, it was typically a factor of 1.4 from the measured value, and mostly too high."}, "notes": ["The conductivity is a mean over directions, for the perfect lattice as it is at 0 K, whether or not that survives to this temperature.", "The force constants were fitted to the forces in 178 randomly displaced supercells, with Born charges found by perturbation theory with r²SCAN.", "Across weak bonds the value is the least sure: in three layered crystals, other random supercells moved it by 11 to 24%, and the ratio of the best direction to the worst by up to 37%.", "The strongest bonds set the cubic forces' share, which says little of a loosely held atom.", "The carriers' medians are weighted by the heat that each mode carries, and that of the free path needn't be the product of the other two. These medians follow whichever modes still carry the heat, so more scattering can raise them.", "The carriers' speed along a direction is only its part that way, and the figures that name no direction are of the mean.", "Branches are counted from the lowest at each wavevector.", "The phonons' mesh has 1,331 wavevectors, and a listed mode's share of the heat is that of all its equivalent wavevectors together. The modes nearest Γ also stand for the longer waves that the mesh misses, so their shares, and those of the lowest frequencies, depend on the mesh.", "Tunnelling between branches is in the conductivity, and is left out of the shares of the heat and of the medians.", "The grains' walls are taken to scatter every phonon. The values by axis within one grain have the bulk crystal's tunnelling.", "Wavevectors q are in the reciprocal axes of the conventional cell.", "The remaining notes are on the crystal's structure and ground state.", "The gap in r²SCAN+rVV10 is typically 20 to 30% too narrow, by our tests."], "values": {"conductivity_W_per_m_K": 5.7, "conductivity_by_axis_W_per_m_K": {"a": 5.3, "b": 1.8, "c": 10}, "isotopically_pure_conductivity_W_per_m_K": 5.8, "conductivity_in_100_nm_grains_W_per_m_K": 3.9, "conductivity_by_axis_within_one_100_nm_grain_W_per_m_K": {"a": 3.7, "b": 1.1, "c": 7.0}, "frequency_below_which_heat_is_carried_in_100_nm_grains_cm-1": {"50%": 58, "90%": 139}, "percent_of_heat_by_the_lowest_three_branches_in_100_nm_grains": 84, "lattice_thermal_diffusivity_mm2_per_s": 2.3, "isochoric_heat_capacity_MJ_per_m3_K": 2.48, "heat_carriers": {"median_free_path_nm": 39, "median_speed_km_per_s": 2.3, "median_lifetime_ps": 15, "percent_of_heat_capacity_that_carries_half_the_heat": 1.4}, "heat_carriers_along_the_best_direction": {"median_speed_km_per_s": 2.2, "median_lifetime_ps": 12, "percent_of_heat_capacity_that_carries_half_the_heat": 1.1}, "heat_carriers_along_the_worst_direction": {"median_speed_km_per_s": 1.4, "median_lifetime_ps": 26, "percent_of_heat_capacity_that_carries_half_the_heat": 0.25}, "frequency_below_which_heat_is_carried_cm-1": {"50%": 48, "90%": 104}, "percent_of_heat_by_frequency_cm-1": {"0 to 20": 10, "20 to 40": 29, "40 to 60": 25, "60 to 80": 17, "80 to 100": 8, "100 to 120": 3, "120 to 140": 2, "140 to 160": 2, "160 to 180": 0, "over 180": 5}, "percent_of_heat_by_branch": {"1": 24, "2": 33, "3": 31, "4": 2, "5": 1, "6": 1, "7 to 24": 7}, "modes_that_carry_the_most_heat": [{"branch": 3, "at": "q = (0, 1/11, 1/11)", "equivalent_wavevectors": 4, "frequency_cm-1": 31, "speed_km_per_s": 4.6, "lifetime_ps": 32, "percent_of_heat": 2.0}, {"branch": 3, "at": "q = (1/11, 1/11, 1/11)", "equivalent_wavevectors": 8, "frequency_cm-1": 38, "speed_km_per_s": 4.0, "lifetime_ps": 23, "percent_of_heat": 1.9}, {"branch": 3, "at": "q = (0, 0, 1/11)", "equivalent_wavevectors": 2, "frequency_cm-1": 32, "speed_km_per_s": 4.9, "lifetime_ps": 42, "percent_of_heat": 1.9}, {"branch": 2, "at": "q = (1/11, 1/11, 1/11)", "equivalent_wavevectors": 8, "frequency_cm-1": 26, "speed_km_per_s": 2.8, "lifetime_ps": 43, "percent_of_heat": 1.8}, {"branch": 2, "at": "q = (1/11, 0, 0)", "equivalent_wavevectors": 2, "frequency_cm-1": 18, "speed_km_per_s": 3.0, "lifetime_ps": 98, "percent_of_heat": 1.5}, {"branch": 1, "at": "q = (0, 0, 1/11)", "equivalent_wavevectors": 2, "frequency_cm-1": 14, "speed_km_per_s": 2.1, "lifetime_ps": 180, "percent_of_heat": 1.4}, {"branch": 2, "at": "q = (1/11, 1/11, 0)", "equivalent_wavevectors": 4, "frequency_cm-1": 21, "speed_km_per_s": 2.8, "lifetime_ps": 61, "percent_of_heat": 1.3}, {"branch": 3, "at": "q = (1/11, 0, 1/11)", "equivalent_wavevectors": 4, "frequency_cm-1": 36, "speed_km_per_s": 4.2, "lifetime_ps": 24, "percent_of_heat": 1.3}], "heat_capacity_weighted_anharmonic_linewidth_percent_of_frequency": 3.7, "cubic_forces_at_classical_thermal_displacements_percent_of_harmonic": 24, "four_phonon_percent_of_heat_carrying_phonons_scattering": 13, "tunnelling_percent_of_conductivity": 3}, "structure": {"cell": {"a": 5.054, "b": 5.268, "c": 4.739}, "sites": [["Ge", "4a", 0.0372, 0.22, 0], ["O", "4a", 0.1232, 0.0951, 0.369]], "relaxed_in": "r²SCAN+rVV10", "starting_structure": "a guess, made by putting other elements into another crystal's structure, and relaxing or resizing it with learned potentials"}, "ground_state": {"method": "r²SCAN+rVV10", "program": "dft", "energy_above_hull_meV_per_atom": 170, "magnetic_order": "none"}, "notes_on_the_results": {"notes": ["The conductivity would be 16% higher without four-phonon scattering, and 3% lower in the relaxation-time approximation.", "Our own correction for the longest sound waves, which phono3py's mesh samples poorly, gives 9% of the conductivity.", "Tunnelling isn't calculated again for the mean values without four-phonon scattering, with one isotope of each element and in grains, but is held at 0.18 W/(m K).", "By the fitted force constants, the lowest optical mode at Γ is 116 cm⁻¹, moving the atoms mostly along b, with 70% of its kinetic energy on Ge and 30% on O; and the lowest mode of the waves that double the cell, at q = (0, 1/2, 0), is 27 cm⁻¹, moving the atoms mostly along a, with 82% of its kinetic energy on Ge and 18% on O. Under 40 cm⁻¹ the fit can be off by tens of cm⁻¹, and can hide a weak instability.", "A separate calculation of its harmonic spectrum, by frozen waves, found no imaginary mode at its own wavevectors."]}, "run_times": {"this_property": ["Drawing of randomly displaced supercells: 1 s on 4 vCPUs (Intel Xeon).", "r²SCAN+rVV10 single point, 74 runs: from 5 s (32 atoms, 12 k-points) to 20 s (40 atoms, 2×2×2 k-mesh) on 16 vCPUs (AMD EPYC), summing to 10 min.", "r²SCAN+rVV10 single point, 108 runs: from 8 s (24 atoms, 2×2×2 k-mesh) to 36 s (40 atoms, 6 k-points) on 4 vCPUs, summing to 25 min.", "r²SCAN DFPT permittivity and Born charges with their ground state (8 atoms, 108 k-points, further k-points of its own for the field's response): 10 s on 16 vCPUs (AMD EPYC).", "phono3py and FourPhonon, phonon Boltzmann transport with three-phonon scattering and randomly sampled four-phonon processes, after a fit of force constants to given forces (8 atoms, 1,331 three-phonon q-points): 4.3 min on 16 vCPUs (AMD EPYC).", "Together these used 5.7 vCPU-hours."]}}